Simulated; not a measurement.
{"formula": "K3Li2NbF9", "space_group": "P-3m1", "property": "effective masses", "method": {"name": "r²SCAN without spin–orbit coupling or phonons, as the bare bands' conductivity masses, averaged over each edge's carriers at 300 K", "program": "The DFT code and BoltzTraP2 26.3.1"}, "notes": ["A carrier's mass is the harmonic mean over directions.", "The distance to the next band is the least at one k-point, among the states within 0.1 eV of the edge.", "A density-of-states mass is that of one band with both spins which would hold as many carriers.", "The moments are held in their order, which a real crystal may have lost at 300 K. Another order, even of nearly the same energy, can halve or double a heavy mass.", "Values are capped at 50 mₑ. A heavier mass is only rough, and the interpolation's noise can make it far too light.", "The remaining notes are on the crystal's structure and ground state.", "r²SCAN can choose the wrong magnetic order, or give one to a crystal that really has none."], "caution": "Some of these results are doubtful; see the notes after them.", "values": {"electron_mass_mₑ": 38, "electron_masses_by_direction_mₑ": {"in the ab plane": 26, "along c": "over 50"}, "electron_density_of_states_mass_mₑ": 20, "effective_density_of_conduction_states_at_300_K_per_cm3": 2.2e+21, "conduction_bottom_at": "Γ", "distance_to_the_next_conduction_band_of_its_spin_eV": 0.0, "distance_to_the_conduction_bottom_of_the_other_spin_eV": 0.43, "hole_mass_mₑ": 25, "hole_masses_by_direction_mₑ": {"in the ab plane": 18, "along c": "over 50"}, "hole_density_of_states_mass_mₑ": 13, "effective_density_of_valence_states_at_300_K_per_cm3": 1.2e+21, "valence_top_at": "H", "distance_to_the_next_valence_band_of_its_spin_eV": "over 3", "distance_to_the_valence_top_of_the_other_spin_eV": "over 3"}, "structure": {"cell": {"a": 5.766, "c": 7.131}, "sites": [["K", "1a", 0, 0, 0], ["K", "2d", "1/3", "2/3", 0.2887], ["Li", "2d", "1/3", "2/3", 0.8778], ["Nb", "1b", 0, 0, 0.5], ["F", "3e", 0.5, 0, 0], ["F", "6i", 0.1664, 0.8336, 0.6503]], "relaxed_in": "r²SCAN", "starting_structure": "a calculated one from the Alexandria database"}, "ground_state": {"method": "r²SCAN", "program": "dft", "energy_above_hull_meV_per_atom": 42, "magnetic_order": "ferromagnetic", "kind_of_order_is_decided_in_this_method": false}, "notes_on_the_results": {"notes": ["Electrons, whose edge lies at Γ: 26.0 mₑ in the ab plane and 660 along c, with a harmonic mean of 38.2. Their density-of-states mass, that of one band with both spins which would hold as many carriers as all their valleys do, is 19.7 mₑ. Two bands of one spin meet at the edge, to within 5 meV. The other spin's edge lies about 0.43 eV higher.", "Holes, whose edge lies at H: 17.8 mₑ in the ab plane and 99 along c, with a harmonic mean of 24.5. Their density-of-states mass, that of one band with both spins which would hold as many carriers as all their valleys do, is 13.3 mₑ. At the edge's own wavevector, the next band of its spin lies 3.77 eV lower. Among the states within 0.1 eV of the edge, that vertical distance falls to about 3.35 eV. The other spin's edge lies about 3.42 eV lower.", "The gap of these bands, 0.78 eV, is well under HSE06's, 2.30, so their edges may be other states than the real ones, or have other shapes.", "The remaining notes are on the crystal's structure and ground state.", "The magnetic order is undecided, since the lowest states are too close to rank with confidence.", "Without a U, the gap in r²SCAN of a compound with moments on an open d shell can be several times too narrow."], "on_the_method": {"known_error": "We have no test on magnets or on bands as narrow as its electrons' and holes', whose masses depend strongly on the functional, and whose real carriers often hop as small polarons."}}, "run_times": {"this_property": ["r²SCAN single point with band energies, 5 runs (15 atoms, 288 k-points, spin-polarised): from 5 s (bands at 1 k-point) to 16 s (bands at 320 k-points) on 16 vCPUs (AMD EPYC), summing to 54 s.", "BoltzTraP2, band interpolation and Boltzmann transport (15 atoms, 5 bands, 80 irreducible k-points): 6 s on 4 vCPUs (AMD EPYC).", "Together these used 15 vCPU-minutes."]}}